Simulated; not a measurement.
{"formula": "K5Na3Mo4O16", "space_group": "P1", "property": "point defect", "of": {"defect": "K on Na's site", "site": ["Na", "1a", 0.3369, 0.6683, 0.6787]}, "method": {"name": "r²SCAN supercell at one k-point, searched from several starting structures in PBEsol, relaxed in VASP, given its energies by single points in our DFT code, corrected for its size, and set against HSE06's band edges", "program": "VASP 6.6.1 for the supercells' structures, with our DFT code for their energies, our DFT code for the band edges and the permittivity, and pydefect 0.10.1 for the correction", "known_error": "This sort of defect wasn't checked systematically, but donors' levels deeper than 0.1 eV were 0.4 eV from measured ones on average, and anion vacancies' 0.6 eV, and localised holes were up to 0.8 eV too deep; formation energies were 0.5 eV off for Schottky and Frenkel pairs, nearly all in halides, and a like calculation of neutral oxygen vacancies was 0.8 eV off. All those tests but the oxygen vacancies' had VASP's energies for the supercells, and not our DFT code's. The cells weren't relaxed again in our DFT code, which would usually change the energies only slightly. A capture's relaxation and emission peak are more sensitive to that."}, "notes": ["An electron that might trap itself beside it wasn't sought. Only the nearest neighbours are listed, so longer bonds may be left out. In such a compound of Mo, HSE06's gap may be too wide as well as too narrow, and the levels' depths err with it. The edges' error also passes into the formation energies of charged states, and of those with a shallow or localised carrier.", "The remaining notes are on the crystal's structure and ground state.", "In a wide-gap oxide of Ti, V, Nb, Ta, Mo or W, the gap in r²SCAN is typically 0 to 15% below the measured edge of absorption, by our tests."], "caution": "Some of these results are doubtful; see the notes after them.", "values": {"host_band_gap_eV": 5.88, "stable_charges": [1, 0], "transition_levels": [{"charges": "+1/0", "above_valence_band_eV": 1.13, "below_conduction_band_eV": 4.75, "kind": "hole localised at the defect"}], "formation_energy_with_fermi_level_at_valence_band_top_eV": {"+2": null, "+1": -1.13, "0": 0.0}, "formation_energy_with_fermi_level_in_mid_gap_eV": 0.0, "growth_for_these_energies": {"favours_the_defect": "most", "chemical_potentials_from_elements_at_0_K_eV": {"K": -0.83, "Na": -0.68}, "in_equilibrium_with": ["the phases into which the crystal would decompose, in its place", "solid K₂MoO₄ from the Materials Project", "solid Na₂MoO₄ from the Materials Project"]}, "unpaired_electrons": {"+1": 1, "0": 0}, "capture_of_a_carrier": {"charge_before": 1, "captures": "electron", "zero_phonon_line_eV": 4.75, "relaxation_energy_eV": 2.04, "mean_phonon_energy_meV": 47, "huang_rhys_factor": null, "classical_barrier_to_nonradiative_capture_eV": 0.9, "emission_peak_if_radiative_eV": 2.71, "emission_width_at_300_K_eV": 0.86}}, "structure": {"cell": {"a": 5.924, "b": 5.942, "c": 15.027, "alpha": 90.99, "beta": 89.56, "gamma": 119.13}, "sites": [["K", "1a", 0, 0, 0], ["K", "1a", 0.092, 0.0808, 0.4989], ["K", "1a", 0.4081, 0.7124, 0.1714], ["K", "1a", 0.6388, 0.3052, 0.8316], ["K", "1a", 0.7844, 0.4251, 0.3357], ["Na", "1a", 0.3369, 0.6683, 0.6787], ["Na", "1a", 0.705, 0.3585, 0.082], ["Na", "1a", 0.725, 0.3771, 0.5894], ["Mo", "1a", 0.0089, 1.0139, 0.7227], ["Mo", "1a", 0.0715, 0.0484, 0.2226], ["Mo", "1a", 0.3383, 0.6676, 0.9411], ["Mo", "1a", 0.4262, 0.7346, 0.4535], ["O", "1a", 0.0015, 0.5327, 0.9578], ["O", "1a", 0.0516, 0.1085, 0.8353], ["O", "1a", 0.1559, 0.5929, 0.5263], ["O", "1a", 0.3021, 0.225, 0.6675], ["O", "1a", 0.3169, 0.6342, 0.3435], ["O", "1a", 0.4117, 0.202, 0.2104], ["O", "1a", 0.4311, 0.7103, 0.8283], ["O", "1a", 0.4519, 0.4808, 0.9964], ["O", "1a", 0.4876, 0.973, -0.0041], ["O", "1a", 0.5732, 0.0733, 0.4673], ["O", "1a", 0.6389, 0.6221, 0.4865], ["O", "1a", 0.7585, 0.0526, 0.6735], ["O", "1a", 0.9464, 0.6915, 0.7081], ["O", "1a", 0.9367, 0.7466, 0.1657], ["O", "1a", 0.9529, 0.2314, 0.1678], ["O", "1a", 0.9652, 0.994, 0.3335]], "relaxed_in": "r²SCAN", "starting_structure": "a calculated one from the Materials Project"}, "ground_state": {"method": "r²SCAN", "program": "our DFT code", "energy_above_hull_meV_per_atom": 6, "magnetic_order": "none"}, "notes_on_the_results": {"notes": ["Charges from +2 to −2 were calculated, in a supercell of 84 atoms whose images lie 10.2 Å apart. There, at one mean-value k-point, away from Γ, VASP relaxed 19 defect structures with PBEsol, and then, with r²SCAN, the best at each charge that the defect held. A relaxation stops, often at its first step in the second functional, once it is predicted to gain under 4 meV more in the first or 8 meV in the second, and that gain is counted. One that runs out of steps may have up to 50 meV left. The size correction (after Kumagai and Oba) uses a static permittivity of 6.0 to 8.2 by axis. Of three sites it is on the one that is lowest at a charge of 0, by 0.23 and 0.44 eV in PBEsol. Its other charges were started only there, and on another site its levels may differ.", "Aligned by the mean electrostatic potential, HSE06's valence-band top lies 0.72 eV below r²SCAN's, and its conduction-band bottom 0.40 eV above r²SCAN's, whose gap is 4.77 eV with the supercell's settings. Unless it is said below, a deep level stays put while those edges move, so its depth changes by that edge's shift.", "The formation energies and levels are from single points in our DFT code with r²SCAN, at the same k-point, on the structures that VASP relaxed: the perfect cell's and the defect's at charges of +2 and 0, and also as the trapped hole distorts it. The elements' energies are our DFT code's too, as the chemical potentials are. The structures, the spins, the orbitals that decide which states count and the relaxation that follows a capture are VASP's. So are r²SCAN's own gap and band edges above, and the energy by which the perfect crystal traps a carrier, which therefore compares only roughly with the energies here.", "At the level (+1/0) the hole is localised on a pair of O that were 2.84 Å apart. Its energy is taken from the orbital that it empties, in the distorted cell with that orbital filled, since r²SCAN would spread it out, and moves with the valence-band top from r²SCAN to HSE06.", "At a charge of 0, it has 6 O at 2.56 to 3.11 Å, where Na had 5 O at 2.30 to 2.54 Å. At a charge of +1 the defect has the localised hole. It is shared by two O, which close from 2.84 to 2.38 Å and hold 63% and 26% of its orbital.", "At a charge of +2 it or the atoms near it can rearrange, but the best such structure that was found didn't come out stable: it has 6 O at 2.63 to 2.85 Å, where Na had 5 O at 2.30 to 2.54 Å, and lies 0.4 Å off the site, and one O atom has moved 1.8 Å off its site, and two O have formed a bond of 1.49 Å.", "These energies put the crystal 6 meV per atom above its competing phases of other formulas, which is within the functional's error, so it is taken as level with them, which narrows the chemical potentials' range or fixes them.", "At a charge of +1 the defect can capture an electron from the conduction-band bottom, which frees 4.75 eV. The atoms then move, by 9.5 amu^½ Å in mass-weighted distance, and give 2.04 eV to phonons, so the emission peaks at 2.71 eV. Of that relaxation, 0.29 eV is the correction for the cell's size, mostly for the ions' polarisation beyond it. The motion and its forces are only those within the cell. By the forces that set off that motion, the phonons' mean energy is 47 meV, and so the Huang–Rhys factor is 43. That makes the band 0.73 eV wide at half its height in the cold, and 0.86 eV at 300 K. The two states' parabolas cross 0.90 eV up, which is the classical barrier to capture without light. Any error in HSE06's gap passes into these energies. Stiff modes rule the phonons' mean energy, and far softer ones the atoms' motion, so that Huang–Rhys factor can't be trusted. The electron is taken from its band's edge, though by this method it first traps itself in this crystal, by 1.06 eV, which would lower the zero-phonon line by as much. In our tests in GaN, this method's emission peaks were 0.15 to 0.9 eV too low.", "By this method a hole also traps itself in the perfect crystal, by 0.97 eV, so no more than the rest of its depth binds it to the defect.", "O₂ is taken as no richer than at 1000 K and 1 bar, and all else is at 0 K. With the Fermi level near enough to the valence-band top its energy is below zero, so it would form until it had pushed the Fermi level back.", "With two or more holes, this defect may have a lower structure than the search found, since the atoms around it can then bond or move in more ways than were tried. So the values that this is likeliest to change aren't given, and the others are for the structures that were found.", "The remaining notes are on the crystal's structure and ground state.", "The crystal's relaxation moved far from the starting structure."]}, "run_times": {"this_property": ["Our DFT code, r²SCAN single point (28 atoms, 24 k-points): 16 s on 16 vCPUs (Intel Xeon).", "Our DFT code, HSE06 single point with band energies (28 atoms, 12 k-points, bands at 3 k-points): 3.5 min on 16 vCPUs (Intel Xeon).", "Our DFT code, r²SCAN single point with band energies (28 atoms, 50 k-points, bands at 4 k-points): 12 s on 16 vCPUs (AMD EPYC).", "Our DFT code, r²SCAN DFPT Γ-point phonons, permittivity and Born charges with their ground state (28 atoms, 24 k-points, further k-points of its own for the field's response): 89 s on 16 vCPUs (AMD EPYC).", "pydefect, finite-size charge corrections, 21 runs: 2 to 8 s each on 4 vCPUs, summing to 63 s.", "Our DFT code, r²SCAN single point, 4 runs (84 atoms, 1 k-point): from 37 s to 87 s on 4 vCPUs (Intel Xeon), summing to 3.4 min.", "Our DFT code, r²SCAN single point with band energies (28 atoms, 50 k-points, bands at 13 k-points): 90 s on 4 vCPUs (Intel Xeon).", "Its runs, timed or not, include those on the perfect crystal, and any on an element, but not those behind its hull of competing phases."]}}